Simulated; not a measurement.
{"formula": "CsTlRhCl6", "space_group": "P312", "property": "magnetic ground state among collinear orders", "method": {"name": "r²SCAN+rVV10", "program": "dft", "known_error": "On insulators without a U in our tests, it told rightly whether a magnet has a net moment or is an antiferromagnet in 124 of 135, missed measured ordered moments by 0.4 μB on average, and gave an order to 9 of 22 that really have none. Its competing phases and elements may have used any of our builds. Put on one zero, their energies agreed within 0.13 meV per atom in nine of ten, but about one magnetic run in fifty ended in another state."}, "notes": ["The moments are spins alone, and a site's is that within a sphere whose radius is about 0.4 of its atom's shortest bond.", "The values with spin–orbit coupling rest on a further run, with no atom moved and the spins started along c. All the others leave it out."], "caution": "Some of these results are doubtful; see the notes after them.", "structure": {"cell": {"a": 6.877, "c": 7.343}, "sites": [["Cs", "1a", 0, 0, 0], ["Tl", "1d", "1/3", "2/3", 0.5], ["Rh", "1f", "2/3", "1/3", 0.5], ["Cl", "6l", 0.3918, 0.0575, 0.6872]], "relaxed_in": "r²SCAN+rVV10", "starting_structure": "a calculated one from the Alexandria database"}, "values": {"magnetic_order": "antiferromagnetic", "kind_of_order_is_decided_in_this_method": false, "net_moment_μB_per_formula_unit": 0.0, "site_moments_μB": {"Tl": [0.23, -0.23], "Rh": [0.12, -0.12], "Cl": [0.08, -0.08]}, "with_spin_orbit": {"sizes_of_spin_moments_μB": {"Tl": 0.23}}, "without_it_on_the_same_k_points": {"sizes_of_spin_moments_μB": {"Tl": 0.23}}, "list_of_orders": [{"order": "the ground state's order (spins opposed in none of the Tl–Tl pairs at 6.88 Å and all at 7.34 Å)", "energy_meV_per_magnetic_atom": -1.0}, {"order": "parallel spins", "energy_meV_per_magnetic_atom": 0}, {"order": "spins opposed in 2/3 of the Tl–Tl pairs at 6.88 Å and all at 7.34 Å", "energy_meV_per_magnetic_atom": 1.3}, {"order": "spins opposed in 2/3 of the Tl–Tl pairs at 6.88 Å and none at 7.34 Å", "energy_meV_per_magnetic_atom": 1.9}]}, "ground_state": {"method": "r²SCAN+rVV10", "program": "dft", "energy_above_hull_meV_per_atom": 120}, "notes_on_the_results": {"notes": ["By their coarse meshes of k-points, the list's energies can be several meV off.", "The magnetic order is undecided, since the lowest states are too close to rank with confidence. One of them has a net moment of 1.0 μB per formula unit, and the values are for another. Spins are parallel out to 6.88 Å, and opposed in all of the Rh–Rh pairs at 7.34 Å and in all at 10.06 Å. The spins form alternating (001) layers, 7.3 Å apart. With its spins parallel, the net moment is 1.00 μB per formula unit, which counts the spin outside the spheres too.", "This is the lowest state found from five collinear starts. The list's distances and energies, per Rh, are from rougher runs with fewer k-points, on the structure relaxed from parallel spins. With the full k-points, and relaxed only where that promised a gain, this state lies 1.0 meV per Rh below parallel spins. Relaxing this order promised next to no gain, so its structure is the one to which the parallel start relaxed. The gap depends on the order: in r²SCAN+rVV10 and on the same k-points, another state, with a net moment of 1.0 μB per formula unit, has a gap that is 0.10 eV narrower. The list leaves out the state without moments, which lies at +76.", "In r²SCAN+rVV10, a gap as narrow as this crystal's is often half the real one, or less."]}}